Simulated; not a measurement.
{"formula": "MgGeTe2", "space_group": "R-3m", "property": "point defect", "of": {"defect": "interstitial Te"}, "method": {"name": "HSE06 supercell at one k-point, with the atoms held where r²SCAN+rVV10 left them after a search in PBEsol, and corrected for its size", "program": "VASP 6.6.1, with our DFT code for the band gap and the permittivities, and pydefect 0.10.1 for the correction"}, "notes": ["Only its likeliest places were calculated, so a lower one may have been missed. Only the nearest neighbours are listed, so longer bonds may be left out."], "caution": "The crystal's structure or ground state is in some doubt; see the notes after the results.", "values": {"host_band_gap_eV": 0.63, "stable_charges": [0], "further_charges_may_be_stable": true, "transition_levels": []}, "structure": {"cell": {"a": 4.226, "c": 20.531}, "sites": [["Mg", "3a", 0, 0, 0], ["Ge", "3b", 0, 0, 0.5], ["Te", "6c", 0, 0, 0.2508]], "relaxed_in": "r²SCAN+rVV10", "starting_structure": "a calculated one from the Alexandria database"}, "ground_state": {"method": "r²SCAN+rVV10", "program": "our DFT code", "energy_above_hull_meV_per_atom": 80, "magnetic_order": "none"}, "notes_on_the_results": {"notes": ["Charges from 0 to −2 were calculated, in a supercell of 48 atoms whose images lie 11.1 Å apart. There, at one mean-value k-point, away from Γ, VASP relaxed nine defect structures with PBEsol, and then, with r²SCAN+rVV10, the best at each charge that the defect held. A relaxation stops, often at its first step in the second functional, once it is predicted to gain under 4 meV more in the first or 8 meV in the second, and that gain is counted. One that runs out of steps may have up to 50 meV left. The size correction (after Kumagai and Oba) uses a static permittivity of 61 to over 200 by axis.", "VASP then ran HSE06 on two of the defect's structures and on the perfect cell, with the atoms held. Those are the states that were stable in r²SCAN or might become so, and the hybrid hasn't tested any other charge. The valence-band top is the perfect cell's highest level, moved by r²SCAN's step from its k-point to the true top, and the gap of 0.6 eV is HSE06's by our DFT code. These values leave out spin–orbit coupling, which narrows the ground state's gap by 0.07 eV.", "The defect is neutral at every Fermi level, with no level found in the gap. No positive state was found to be stable in the gap. No negative state was found to be stable in the gap (though the crossing (0/−2) lies only 0.18 eV inside the conduction band).", "Counting from the valence-band top, the study from r²SCAN+rVV10's energies, in the same gap, has no level in the gap.", "At a charge of 0, it has 1 Te at 2.68 Å and 3 Ge at 2.77 to 2.81 Å, and one Te atom has moved 1.2 Å away from it.", "No run was made at a positive charge, since the search stops where PBEsol shows no level of the defect's own for more holes, so such a state isn't ruled out.", "The remaining notes are on the crystal's structure and ground state.", "In r²SCAN+rVV10, a gap as narrow as this crystal's is often half the real one, or less."], "on_the_method": {"known_error": "This sort of defect wasn't checked systematically, but donors' levels deeper than 0.1 eV were 0.3 eV from measured ones on average, and anion vacancies' 0.5 eV."}}, "run_times": {"this_property": ["Our DFT code, r²SCAN single point, 2 runs (4 atoms): 5 s (108 k-points) and 5 s (392 k-points) on 4 vCPUs (AMD EPYC).", "Our DFT code, r²SCAN single point with band energies, 5 runs (4 atoms): from 5 s (242 k-points, bands at 19 k-points) to 9 s (242 k-points, bands at 150 k-points) on 4 vCPUs, summing to 33 s.", "Our DFT code, HSE06 single point with band energies (4 atoms, 196 k-points, bands at 7 k-points): 70 s on 16 vCPUs (Intel Xeon).", "Our DFT code, r²SCAN DFPT Γ-point phonons, permittivity and Born charges with their ground state (4 atoms, 196 k-points, 784-point k-mesh for the density and further k-points of its own for the field's response): 92 s on 4 vCPUs (Intel Xeon).", "Our DFT code, r²SCAN DFPT Γ-point phonons with their ground state (4 atoms, 500 k-points): 17 s on 16 vCPUs (Intel Xeon).", "pydefect, finite-size charge corrections, 6 runs: 2 to 3 s each on 4 vCPUs (AMD EPYC), summing to 16 s.", "Its runs, timed or not, include those on the perfect crystal, and the semilocal search for the defect's structures."]}}